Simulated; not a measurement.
{"formula": "HfSnTe4", "space_group": "Cmc2_1", "property": "effective masses", "method": {"name": "r²SCAN+rVV10 without spin–orbit coupling or phonons, as the bare bands' conductivity masses, averaged over each edge's carriers at 300 K", "program": "The DFT code and BoltzTraP2 26.3.1", "known_error": "In our tests against HSE06 with spin–orbit coupling, r²SCAN's mean masses were 8% off for the electrons of 12 semiconductors and 13% off for the holes of nine, which were mostly too light."}, "notes": ["The layers lie in the ac plane.", "A carrier's mass is the harmonic mean over directions.", "The distance to the next band is the least at one k-point, among the states within 0.1 eV of the edge.", "Spin–orbit coupling on its heavy atoms can change the masses markedly.", "Coordinates of k are in the reciprocal axes of the conventional cell.", "The remaining notes are on the crystal's structure and ground state.", "The ground state's two gaps alone don't show whether spin–orbit coupling has inverted the bands."], "caution": "The crystal's structure or ground state is in some doubt; see the notes after the results.", "values": {"electron_mass_mₑ": 0.45, "electron_masses_by_direction_mₑ": {"along a": 0.31, "along c": 0.55, "along b": 0.61}, "electron_mass_within_layers_mₑ": 0.4, "electron_density_of_states_mass_mₑ": 0.83, "effective_density_of_conduction_states_at_300_K_per_cm3": 1.9e+19, "conduction_bottom_at": "zone-boundary point k = (0, 0, 0.5)", "distance_to_the_next_conduction_band_eV": 0.0, "hole_mass_mₑ": 0.41, "hole_masses_by_direction_mₑ": {"along c": 0.21, "along b": 0.63, "along a": 0.9}, "hole_mass_within_layers_mₑ": 0.35, "hole_density_of_states_mass_mₑ": 0.62, "effective_density_of_valence_states_at_300_K_per_cm3": 1.2e+19, "valence_top_at": "near k = (0.03, 1, 0)", "distance_to_the_next_valence_band_eV": 0.41}, "structure": {"cell": {"a": 4.059, "b": 16.396, "c": 11.436}, "sites": [["Hf", "4a", 0, 0.1497, 0], ["Sn", "4a", 0, 0.2758, 0.1882], ["Te", "4a", 0, 0.1096, 0.7384], ["Te", "4a", 0, 0.2274, 0.4307], ["Te", "4a", 0, 0.3991, 0.6821], ["Te", "4a", 0, 0.4816, 0.4741]], "relaxed_in": "r²SCAN+rVV10", "starting_structure": "a calculated one from the Alexandria database"}, "ground_state": {"method": "r²SCAN+rVV10", "program": "dft", "energy_above_hull_meV_per_atom": 22, "magnetic_order": "none"}, "notes_on_the_results": {"notes": ["Two bands meet at the conduction bottom, to within 5 meV.", "The remaining notes are on the crystal's structure and ground state.", "In r²SCAN+rVV10, a gap as narrow as this crystal's is often half the real one, or less."]}, "run_times": {"this_property": ["r²SCAN+rVV10 single point with band energies, 6 runs (12 atoms, 81 k-points): from 8 s (bands at 34 k-points) to 48 s (bands at 320 k-points) on 16 vCPUs, summing to 3.4 min.", "r²SCAN+rVV10 single point with band energies (12 atoms, 81 k-points, bands at 1 k-point): 25 s on 4 vCPUs (AMD EPYC).", "BoltzTraP2, band interpolation and Boltzmann transport (12 atoms, 4 bands, 693 irreducible k-points): 15 s on 4 vCPUs (Intel Xeon).", "Together these used 57 vCPU-minutes."]}}